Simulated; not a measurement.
{"formula": "La6Zn5Sn", "space_group": "Cmmm", "property": "Mössbauer parameters", "of": {"nucleus": "119Sn"}, "method": {"name": "r²SCAN", "program": "dft", "known_error": "In our tests its isomer shifts missed 27 measured ones by 0.12 mm/s on average, and its splittings were typically a quarter off, and too large for tin(II)."}, "notes": ["The parameters are for atoms at rest. Velocities are for the γ ray of 23.87 keV. The splitting has the sign of eQVzz, for the excited level's tabulated quadrupole moment Q of −132 mb (Stone, IAEA, INDC(NDS)-0833, 2021).", "The isomer shift is against CaSnO₃ or SnO₂, from the density at the nucleus by a straight line that is fitted to the measured shifts of 27 sites. How well it ranks similar crystals hasn't been tested.", "Spin–orbit coupling is left out, which can move the gradients at and beside Sn. In our tests it moved some heavy elements' by next to nothing, and Bi's in Bi₂Se₃ by over half."], "structure": {"cell": {"a": 5.364, "b": 16.181, "c": 7.584}, "sites": [["La", "4k", 0, 0, 0.2431], ["La", "8n", 0, 0.3309, 0.2404], ["Zn", "2b", 0.5, 0, 0], ["Zn", "4i", 0, 0.1652, 0], ["Zn", "4j", 0, 0.1755, 0.5], ["Sn", "2c", 0.5, 0, 0.5]], "relaxed_in": "r²SCAN", "starting_structure": "a guess, made by putting other elements into a known structure and scaling its cell"}, "values": {"sites": {"Sn": {"isomer_shift_mm_per_s": 1.99, "quadrupole_splitting_mm_per_s": 0.2, "Vzz_1e21_V_per_m2": -2.26, "asymmetry": 0.5, "Vzz_axis": "along a"}}}, "ground_state": {"method": "r²SCAN", "program": "dft", "energy_above_hull_meV_per_atom": 41, "magnetic_order": "none"}, "notes_on_the_results": {"notes": ["By Löwdin's projections, Sn's valence shell holds 1.41 s and 3.16 p electrons, of which the p orbital along the axis of Vzz holds 1.06 electrons, and the two across it 1.05 each on average. These counts move charge from anions to cations, so they compare only between sites with like neighbours, and to about 0.03 electron. In our tests an imbalance of under 0.2 electron followed the gradient poorly. In a few test crystals an s electron was worth about +3.6 mm/s of shift, and a p electron −0.4."]}, "run_times": {"this_property": ["r²SCAN single point with electric field gradients, 2 runs (12 atoms): 12 s (270 k-points) and 24 s (560 k-points) on 16 vCPUs (AMD EPYC).", "r²SCAN single point (12 atoms, 270 k-points): 21 s on 16 vCPUs (AMD EPYC).", "Together these used 15 vCPU-minutes."]}}